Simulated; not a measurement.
{"formula": "NaBi3O2(AsO4)2", "space_group": "P1", "property": "refractive index and optical absorption", "method": {"name": "r²SCAN with spin–orbit coupling, by independent particles, with the shift that would give HSE06's gap without the coupling, and without excitons, local fields or phonons", "program": "dft", "known_error": "In our tests it missed 15 measured gaps of compounds of Tl, Pb or Bi by 0.4 eV on average, mostly too low, and eight refractive indices were 4% too high."}, "notes": ["Each transition is smeared by 0.1 eV, which limits how well an onset is placed.", "Local fields, which are strong in a molecule or a molecular ion, would lower the index most along its bonds, and can halve the birefringence.", "The remaining notes are on the crystal's structure and ground state.", "With spin–orbit coupling a gap in r²SCAN is usually too narrow, so it needn't be nearer the real one than the gap without."], "structure": {"cell": {"a": 5.463, "b": 7.152, "c": 7.142, "alpha": 66.12, "beta": 85.12, "gamma": 68.15}, "sites": [["Na", "1a", 0, 0, 0], ["Bi", "1a", 0.0735, 0.0465, 0.4682], ["Bi", "1a", 0.4403, 0.3043, 0.6121], ["Bi", "1a", 0.6258, 0.7256, 0.866], ["As", "1a", 0.3304, 0.3583, 0.0684], ["As", "1a", 0.7231, 0.6893, 0.3737], ["O", "1a", -0.0197, 0.7523, 0.3992], ["O", "1a", 0.0624, 0.3109, 0.0358], ["O", "1a", 0.2598, 0.6319, -0.0045], ["O", "1a", 0.2831, 0.0317, 0.7285], ["O", "1a", 0.4432, 0.2146, 0.3204], ["O", "1a", 0.4893, 0.736, 0.542], ["O", "1a", 0.5732, 0.2816, 0.919], ["O", "1a", 0.5763, 0.8292, 0.1332], ["O", "1a", 0.7835, 1.0086, 0.6985], ["O", "1a", 0.8162, 0.4111, 0.4468]], "relaxed_in": "r²SCAN", "starting_structure": "a guess, made by putting other elements into another crystal's structure, and relaxing or resizing it with learned potentials"}, "values": {"refractive_index_at_long_wavelengths": 2.06, "electronic_permittivity": 4.26, "refractive_index_at_589_nm": 2.13, "refractive_index_at_589_nm_by_polarisation": {"at 57° from b": 2.08, "along c": 2.13, "at 32° from a": 2.18}, "birefringence_at_long_wavelengths": 0.088, "birefringence_at_589_nm": 0.103, "abbe_number": 21, "onset_of_direct_absorption_at_1_per_μm_eV": 4.0, "onset_above_band_gap_eV": 0.36, "onset_of_direct_absorption_at_10_per_μm_eV": 4.44, "direct_absorption_at_589_nm_per_μm": 0, "efficiency_of_an_ideal_solar_cell_0.5_μm_thick_by_direct_absorption_percent": 0.2}, "ground_state": {"method": "r²SCAN", "program": "dft", "energy_above_hull_meV_per_atom": 0, "magnetic_order": "none"}, "notes_on_the_results": {"notes": ["Every transition is moved up by 0.80 eV, which without the coupling would make the least direct gap 4.04 eV, as in HSE06. The coupling narrows r²SCAN's least direct gap by 0.38 eV, to 2.85 eV, which the shift makes 3.66 eV. It narrows r²SCAN's band gap by 0.39 eV, and the same change turns the 4.04 eV in HSE06 into 3.65 eV.", "Direct absorption that is under 1 per μm, but can still matter in a thick piece, begins at the least direct gap of 3.66 eV.", "Some polarisation reaches 1 per μm at 3.80 eV, and at 4.13 eV all of them do, a spread of 0.33 eV. The first polarisation lies at 51° from b and the last at 23° from a, 84° apart.", "Up to 11 eV, the mean ε₂, smoothed by 0.1 eV, has peaks of 4.6 at 5.6 eV and 4.6 at 6.8 eV.", "Without the coupling, by the same functional and shift, absorption would reach 1 per μm at 4.49 eV, which is 0.45 eV above its band gap of 4.04 eV; the spread between polarisations would be 0.54 eV; the index at 589 nm would be 2.08; the Abbe number would be 26.5; a film's efficiency would be 0.0%.", "The remaining notes are on the crystal's structure and ground state.", "Without spin–orbit coupling, a wide gap in r²SCAN of an oxide of Bi is typically within about 10% of the measured edge of absorption."]}, "run_times": {"this_property": ["r²SCAN single point (16 atoms, 48 k-points): 23 s on 4 vCPUs (Intel Xeon).", "HSE06 single point with band energies (16 atoms, 36 k-points, bands at 6 k-points): 29 s on 16 vCPUs (AMD EPYC).", "r²SCAN+SOC single point with band energies (16 atoms, 48 k-points, with a search for the band edges over many further k-points): 43 s on 16 vCPUs (Intel Xeon).", "r²SCAN+SOC single point with independent-particle optics (16 atoms, 96 k-points, 768-point k-mesh for the optics, 244 bands): 16 min on 16 vCPUs (Intel Xeon).", "r²SCAN single point with independent-particle optics (16 atoms, 96 k-points, 768-point k-mesh for the optics, 122 bands): 98 s on 16 vCPUs (AMD EPYC).", "r²SCAN single point with independent-particle optics (16 atoms, 80 k-points, 122 bands, k·p interpolation between the k-points): 3.0 min on 4 vCPUs (Intel Xeon).", "Together these used 5.2 vCPU-hours."]}}